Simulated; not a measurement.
{"formula": "Ba4HgI5", "space_group": "Immm", "property": "refractive index and optical absorption", "method": {"name": "r²SCAN+rVV10 by independent particles, moved to HSE06's gap, without excitons, local fields, phonons or spin–orbit coupling", "program": "dft", "known_error": "We have no test on magnets, and in our tests on 54 other crystals with direct gaps over 1.2 eV, it missed the refractive index measured below the gap by 3% on average."}, "notes": ["In a magnet one shift for all transitions is crude, and those within an ion's own shell, which colour many such crystals, are missing. If p, d or f levels of Hg and I form a band edge, spin–orbit coupling mixes them, which can brighten a weak or forbidden transition, though not one that parity forbids, and can shrink the spread between polarisations.", "The onsets share the error of HSE06's gap. We have no test on such magnets, and in our tests on 44 magnetic insulators of 3d metals HSE06 missed the measured gap by 0.7 eV on average.", "The remaining notes are on the crystal's structure and ground state.", "r²SCAN+rVV10 can choose the wrong magnetic order, or give one to a crystal that really has none."], "caution": "Some of these results are doubtful; see the notes after them.", "values": {"refractive_index_at_long_wavelengths": 2.51, "electronic_permittivity": 6.32, "refractive_index_at_589_nm": 2.0, "refractive_index_at_589_nm_by_polarisation": {"along a": 1.66, "along b": 2.56, "along c": 1.63}, "birefringence_at_long_wavelengths": 0.165, "birefringence_at_589_nm": 0.935, "abbe_number": null, "onset_of_direct_absorption_at_1_per_μm_eV": 0.71, "onset_above_band_gap_eV": 0.2, "onset_of_direct_absorption_at_10_per_μm_eV": 1.15, "direct_absorption_at_589_nm_per_μm": 8.5, "efficiency_of_an_ideal_solar_cell_0.5_μm_thick_by_direct_absorption_percent": 13.1}, "structure": {"cell": {"a": 5.075, "b": 9.355, "c": 19.995}, "sites": [["Ba", "4g", 0, 0.2571, 0], ["Ba", "4i", 0, 0, 0.3204], ["Hg", "2c", 0.5, 0.5, 0], ["I", "2b", 0, 0.5, 0.5], ["I", "8l", 0, 0.2371, 0.1713]], "relaxed_in": "r²SCAN+rVV10", "starting_structure": "a calculated one from the Alexandria database"}, "ground_state": {"method": "r²SCAN+rVV10", "program": "dft", "energy_above_hull_meV_per_atom": 72, "magnetic_order": "antiferromagnetic"}, "notes_on_the_results": {"notes": ["Every transition is moved up by 0.23 eV, which makes the least direct gap 0.54 eV, as in HSE06. The band gap in HSE06 is 0.51 eV, and without phonons nothing is absorbed between the two.", "The transition across r²SCAN+rVV10's least direct gap is forbidden or nearly so: its Kane energy 2|p|²/m is under 0.01 eV. The first transition at that point whose mean Kane energy is 1 eV or more lies 2.84 eV higher.", "Some polarisation reaches 1 per μm at 0.68 eV, and at 1.05 eV all of them do, a spread of 0.37 eV. By axis, it is first reached at 1.05 eV along a, 0.68 eV along b and 1.03 eV along c.", "Up to 8 eV, the mean ε₂, smoothed by 0.1 eV, has peaks of 6.2 at 1.3 eV and 5.7 at 6.7 eV.", "Light of 589 nm lies above the direct gap, so the index there is the real part of a complex one, which we haven't tested and which can change fast with the wavelength. The mean index rises by 0.1015 from 656 to 486 nm, for an Abbe number of 9.8, which doesn't count, since the crystal absorbs at or near those wavelengths.", "Sunlight (AM1.5G) offers 66.5 mA/cm² above the band gap of 0.51 eV, of which a film 500 nm thick on a mirror, with no reflection at its front, absorbs 58.0. With only the radiative loss of a perfect absorber with that gap, a film's efficiency would be 13.1%.", "The order of its spins splits polarisations that the given structure makes alike, so the spread of the onsets is unsure, and the birefringence may owe something to that order.", "Where absorption is strong near so narrow a direct gap, a small error in that gap changes the index greatly, even at long wavelengths. So the index, the permittivity and any birefringence may be far off.", "The remaining notes are on the crystal's structure and ground state.", "The crystal's relaxation began in space group C2/m with 10 atoms in the primitive cell, and ended within 0.03 Å of the higher symmetry of space group Immm.", "The ground state's band edges weren't searched for again with spin–orbit coupling, so its gap with that may be too wide.", "In r²SCAN+rVV10, a gap as narrow as this crystal's is often half the real one, or less."]}, "run_times": {"this_property": ["HSE06 single point with band energies, 2 runs (20 atoms, 8 k-points, spin-polarised): 94 s (bands at 4 k-points) and 2.7 min (bands at 7 k-points) on 32 vCPUs (Intel Xeon).", "r²SCAN+rVV10 single point with independent-particle optics (20 atoms, 4×4×4 k-mesh, 339 bands, k·p interpolation between the k-points, spin-polarised): 12 min on 16 vCPUs (Intel Xeon).", "r²SCAN+rVV10 single point with independent-particle optics (20 atoms, 4×4×4 k-mesh, 1 k-point for the optics, 69 empty bands, spin-polarised): 6.2 min on 16 vCPUs (Intel Xeon).", "Together these used 7.1 vCPU-hours."]}}